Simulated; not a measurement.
{"formula": "SrNi2Ir", "space_group": "R-3m", "property": "magnetic ground state among collinear orders", "method": {"name": "r²SCAN", "program": "dft", "known_error": "On metals of V to Ni other than oxides and halides in our tests, it told rightly whether a magnet has a net moment or is an antiferromagnet in 82 of 96, made strong magnets' net moments 14% too large on average, and gave moments to 13 of 22 that have no magnetic order. Its competing phases and elements may have used one too. Put on one zero, their energies agreed within 0.13 meV per atom in nine of ten, but about one magnetic run in fifty ended in another state."}, "notes": ["The moments are spins alone, and a site's is that within a sphere whose radius is about 0.4 of its atom's shortest bond.", "The values with spin–orbit coupling rest on a further run, with no atom moved and the spins started along c. All the others leave it out.", "Moments that are too large can reverse the polarisation's sign, as they do in iron.", "In our tests r²SCAN made most magnetic metals' net moments too large, a few by over half. A weak moment can be several times too large, and even a large one may not be real.", "The magnetic orders were compared without spin–orbit coupling, which is strong on Ir, and can change which is lowest."], "caution": "Some of these results are doubtful; see the notes after them.", "values": {"magnetic_order": "ferromagnetic", "kind_of_order_is_decided_in_this_method": false, "net_moment_μB_per_formula_unit": 0.93, "magnetisation_T": 0.14, "site_moments_μB": {"Ni": 0.35, "Ir": 0.36}, "spin_polarisation_at_fermi_level_percent": -76, "with_spin_orbit": {"sizes_of_spin_moments_μB": {"Ni": 0.36, "Ir": 0.36}, "net_spin_moment_μB_per_formula_unit": 0.96}, "without_it_on_the_same_k_points": {"sizes_of_spin_moments_μB": {"Ni": 0.35, "Ir": 0.35}, "net_spin_moment_μB_per_formula_unit": 0.94}, "list_of_orders": [{"order": "parallel spins", "energy_meV_per_magnetic_atom": 0}, {"order": "spins opposed in none of the Ir–Ni pairs at 2.42 Å and all at 4.88 Å", "energy_meV_per_magnetic_atom": 1.7}, {"order": "spins opposed in 1/3 of the Ir–Ni pairs at 2.42 Å and all at 4.88 Å (0.2 μB on Ir)", "energy_meV_per_magnetic_atom": 4.9}, {"order": "spins opposed in 1/3 of the Ir–Ni pairs at 2.42 Å and half at 4.88 Å (0.2 μB on Ir)", "energy_meV_per_magnetic_atom": 8.1}]}, "structure": {"cell": {"a": 4.166, "c": 15.464}, "sites": [["Sr", "3a", 0, 0, 0], ["Ni", "6c", 0, 0, 0.184], ["Ir", "3b", 0, 0, 0.5]], "relaxed_in": "r²SCAN", "starting_structure": "a calculated one from the Alexandria database"}, "ground_state": {"method": "r²SCAN", "program": "dft", "energy_above_hull_meV_per_atom": 23}, "notes_on_the_results": {"notes": ["By their coarse meshes of k-points, the list's energies can be several meV off.", "The polarisation is averaged over about 0.1 eV, and is negative since it favours the minority spin.", "The magnetic order is undecided, since the lowest states are too close to rank with confidence. One of them has opposed spins and no net moment, and the values are for another. DFT often gives a metal weak moments that the real one lacks, so this one's may not be real.", "This is the lowest state found from 11 collinear starts. The list's distances and energies, per Ni or Ir atom, are from rougher runs with fewer k-points, on the structure relaxed from parallel spins. With the full k-points, and relaxed only where that promised a gain, the best other state lies 1.7 meV per Ni or Ir atom higher. The list leaves out further states, from +8.1 up."]}}